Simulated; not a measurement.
{"formula": "Li2EuYF8", "space_group": "I-4", "property": "Mössbauer parameters", "of": {"nucleus": "151Eu"}, "method": {"name": "r²SCAN", "program": "dft", "known_error": "In our tests its isomer shifts missed 26 measured ones by 1.3 mm/s on average, of a range of 14."}, "notes": ["The parameters are for atoms at rest. Velocities are for the γ ray of 21.54 keV. The coupling is eQVzz, for the ground level's tabulated quadrupole moment Q of +903 mb (Stone, IAEA, INDC(NDS)-0833, 2021).", "The isomer shift is against EuF₃, from the density at the nucleus by a straight line that is fitted to the measured shifts of 26 sites. It spreads the shifts of Eu(II) about half as widely again as they are measured. For Eu(III) it has held only in oxides and a fluoride. Beside Cl and Br, r²SCAN left that ion partly divalent, and its shift 4 mm/s too low. We haven't compared this nucleus's calculated couplings with measured ones.", "Spin–orbit coupling is left out, which can move the gradients at and beside Eu. In our tests it moved some heavy elements' by next to nothing, and Bi's in Bi₂Se₃ by over half.", "The gradients are those of the magnetic state, whose order, uneven filling of the orbitals or slight distortion can give a site a gradient or an asymmetry that the structure's symmetry forbids.", "The line was fitted to shifts from −13.6 to +0.8 mm/s, so one outside that range may be further off.", "The remaining notes are on the crystal's structure and ground state.", "r²SCAN puts Eu's filled 4f levels too high, which narrows the gap of a compound of divalent Eu or closes it, and its volume can be 5% too small. It also binds trivalent Eu too weakly, by about 0.6 eV for each Eu atom beyond its usual error, in our test against measurement.", "Beside the open 4f shell of trivalent Ce, Eu or Yb, the gap in r²SCAN usually opens at the 4f levels, and was 4 to 8 times too narrow in our tests on five oxides.", "r²SCAN can choose the wrong magnetic order, or give one to a crystal that really has none."], "caution": "The crystal's structure or ground state is in some doubt; see the notes after the results.", "values": {"sites": {"Eu": {"isomer_shift_mm_per_s": 2.0, "quadrupole_coupling_mm_per_s": null}}}, "structure": {"cell": {"a": 5.185, "c": 10.881}, "sites": [["Li", "2a", 0, 0, 0], ["Li", "2c", 0, 0.5, 0.25], ["Eu", "2b", 0, 0, 0.5], ["Y", "2d", 0, 0.5, 0.75], ["F", "8g", 0.1598, 0.2778, 0.9161], ["F", "8g", 0.1682, 0.7765, 0.3302]], "relaxed_in": "r²SCAN", "starting_structure": "a calculated one from the Alexandria database"}, "ground_state": {"method": "r²SCAN", "program": "dft", "energy_above_hull_meV_per_atom": 1, "magnetic_order": "ferromagnetic", "kind_of_order_is_decided_in_this_method": false}, "notes_on_the_results": {"notes": ["At Eu the calculation gives a quadrupole coupling eQVzz of −8.92 mm/s, from Vzz = −7.10 along c and η = 0, with Vzz in 10²¹ V/m².", "No quadrupole coupling is given as a value, since the f shell isn't half full, and this calculation can't be relied on for which of its orbitals are filled.", "No hyperfine field is given, since in our tests at Eu and Gd its contact part was 3 to 8 times the whole measured field.", "The remaining notes are on the crystal's structure and ground state.", "Its Eu has a moment of about 6 μB, which marks it as trivalent, or nearly so. The real trivalent ion has no moment in its ground state, since its orbital moment, which is left out here, cancels its spin. r²SCAN also puts its one empty majority-spin 4f level at or just above the Fermi level, which closes any real gap or makes it far too narrow.", "The magnetic order is undecided, since the lowest states are too close to rank with confidence."]}, "run_times": {"this_property": ["r²SCAN single point with electric field gradients (12 atoms, 256 k-points, spin-polarised): 1.9 min on 4 vCPUs (Intel Xeon)."]}}